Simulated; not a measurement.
{"formula": "Co(BrO4)2·6H2O", "space_group": "P-3m1", "property": "magnetic ground state among collinear orders", "method": {"name": "r²SCAN+rVV10", "program": "dft", "known_error": "On insulators without a U in our tests, it told rightly whether a magnet has a net moment or is an antiferromagnet in 124 of 135, missed measured ordered moments by 0.4 μB on average, and gave an order to 9 of 22 that really have none. Its competing phases and elements may have used any of our builds. Put on one zero, their energies agreed within 0.13 meV per atom in nine of ten, but about one magnetic run in fifty ended in another state."}, "notes": ["The moments are spins alone, and a site's is that within a sphere whose radius is about 0.4 of its atom's shortest bond.", "Without a U, the gap in r²SCAN+rVV10 of a compound with moments on an open d shell can be several times too narrow."], "caution": "Some of these results are doubtful; see the notes after them.", "values": {"magnetic_order": "ferromagnetic", "kind_of_order_is_decided_in_this_method": false, "net_moment_μB_per_formula_unit": 3.0, "magnetisation_T": 0.12, "site_moments_μB": {"Co": 2.62}, "list_of_orders": [{"order": "spins opposed in all of the Co–Co pairs at 5.30 Å and 2/3 at 7.81 Å", "energy_meV_per_magnetic_atom": -0.1}, {"order": "spins opposed in all of the Co–Co pairs at 5.30 Å and none at 7.81 Å", "energy_meV_per_magnetic_atom": 0.0}, {"order": "spins opposed in none of the Co–Co pairs at 5.30 Å and 2/3 at 7.81 Å", "energy_meV_per_magnetic_atom": 0.0}, {"order": "parallel spins", "energy_meV_per_magnetic_atom": 0}]}, "structure": {"cell": {"a": 7.809, "c": 5.302}, "sites": [["Co", "1a", 0, 0, 0], ["H", "12j", 0.0687, 0.3375, 0.2251], ["Br", "2d", "1/3", "2/3", 0.6688], ["O", "2d", "1/3", "2/3", 0.3637], ["O", "6i", 0.1263, 0.8737, 0.2204], ["O", "6i", 0.4462, 0.5538, 0.7749]], "relaxed_in": "r²SCAN+rVV10", "starting_structure": "a measured one from the Crystallography Open Database"}, "ground_state": {"method": "r²SCAN+rVV10", "program": "dft", "energy_above_hull_meV_per_atom": 160}, "notes_on_the_results": {"notes": ["By their coarse meshes of k-points, the list's energies can be several meV off.", "The lowest orders that were compared lie within 1 meV per magnetic atom of each other, so in this method the crystal would order only below about 10 K, if at all, unless other pairs of spins couple more strongly.", "Its volume ends 8% smaller and its cell's c ends 6% shorter than in the measured structure from which it began. The calculation leaves out thermal and zero-point expansion.", "The magnetic order is undecided, since the lowest states are too close to rank with confidence. One of them has opposed spins and no net moment, and the values are for another.", "No state is clearly lower than this one, of those found from five collinear starts. The list's distances and energies, per Co, are from rougher runs with fewer k-points, on the structure relaxed from parallel spins. With the full k-points, and relaxed only where that promised a gain, the best other state lies 0.1 meV per Co lower. That is so slight that parallel spins are shown by convention. The list leaves out the state without moments, which lies at +1970.", "Other spin states of Co were relaxed from the one that is given, of a net 3 μB per Co, with any net moment held. They kept its symmetry, so another distortion could lower them. The state of 1 μB lies 1217 meV per Co higher, and has no gap, so it may well need such a distortion."]}}